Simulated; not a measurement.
{"formula": "CuZn(SO4)2", "space_group": "P2_1/c", "property": "lattice thermal conductivity", "of": {"temperature_K": 300}, "method": {"name": "the phonons' Boltzmann equation with three-phonon, four-phonon and isotope scattering but none by spins, and wave-like tunnelling between branches, on forces from r²SCAN", "program": "The DFT code, phono3py 4.13 and FourPhonon 1.3, with our own scripts for the force constants", "known_error": "In our test of r²SCAN near 300 K on 44 crystals that are bonded in three dimensions, it lay typically 13% above single crystals' measured values and 50% above polycrystals', and one in ten was off by a factor of 2. None of those was a metal or a magnet, or held hydrogen."}, "notes": ["The crystal is taken as perfectly ordered, and any mixing of its elements on one kind of site, as in a solid solution, would usually lower the conductivity, and greatly if their masses differ widely.", "The conductivity is a mean over directions, for the perfect lattice as it is at 0 K, whether or not that survives to this temperature.", "The force constants were fitted to the forces in 70 randomly displaced supercells, with Born charges found by perturbation theory with PBEsol+U, on the crystal as relaxed in that, with a U of 7 eV on Cu.", "The forces are those of the antiferromagnetic state that was calculated, at 0 K. Heat that the spins carry is left out, and so is their scattering of phonons. That scattering would lower the lattice's part, above all where the spins are disordered. In our test at 300 K, MnF₂, MnO and MnTe, and NiO and Fe₂O₃ with a U, came out at 0.7 to 1.4 times their measured conductivities, but Cr₂O₃ at 3.4 times.", "The strongest bonds set the cubic forces' share, which says little of a loosely held atom.", "The carriers' medians are weighted by the heat that each mode carries, and that of the free path needn't be the product of the other two. These medians follow whichever modes still carry the heat, so more scattering can raise them.", "Branches are counted from the lowest at each wavevector.", "The phonons' mesh has 225 wavevectors, and a listed mode's share of the heat is that of all its equivalent wavevectors together. The modes nearest Γ also stand for the longer waves that the mesh misses, so their shares, and those of the lowest frequencies, depend on the mesh. The four-phonon rates are sampled at random, so the lifetime and share of a mode that is scattered mostly that way can be far off.", "Tunnelling between branches is in the conductivity, and is left out of the shares of the heat and of the medians.", "An element's sites are numbered in the order in which the structure lists them.", "The heat capacity and the diffusivity too are the vibrations' alone.", "Wavevectors q are in the reciprocal axes of the conventional cell.", "The remaining notes are on the crystal's structure and ground state.", "r²SCAN can choose the wrong magnetic order, or give one to a crystal that really has none."], "caution": "The crystal's structure or ground state is in some doubt; see the notes after the results.", "structure": {"cell": {"a": 4.84, "b": 8.463, "c": 7.94, "beta": 122.04}, "sites": [["Cu", "2a", 0, 0, 0], ["Zn", "2d", 0.5, 0, 0.5], ["S", "4e", 0.1871, 0.1825, 0.7262], ["O", "4e", 0.124, 0.6364, 0.9496], ["O", "4e", 0.1844, 0.1385, 0.2404], ["O", "4e", 0.2354, 0.122, 0.9141], ["O", "4e", 0.4643, 0.1324, 0.7119]], "relaxed_in": "r²SCAN", "starting_structure": "a guess, made by putting other elements into another crystal's structure, and relaxing or resizing it with learned potentials"}, "values": {"conductivity_W_per_m_K": 2.5, "conductivity_by_axis_W_per_m_K": {"a": 2.4, "b": 2.9, "c": 2.7}, "principal_conductivities_W_per_m_K": [1.9, 2.8, 2.9], "isotopically_pure_conductivity_W_per_m_K": 2.5, "conductivity_in_100_nm_grains_W_per_m_K": 2.1, "conductivity_by_axis_within_one_100_nm_grain_W_per_m_K": {"a": 1.9, "b": 2.4, "c": 2.4}, "frequency_below_which_heat_is_carried_in_100_nm_grains_cm-1": {"50%": 70, "90%": 202}, "percent_of_heat_by_the_lowest_three_branches_in_100_nm_grains": 57, "lattice_thermal_diffusivity_mm2_per_s": 1.1, "isochoric_heat_capacity_MJ_per_m3_K": 2.37, "heat_carriers": {"median_free_path_nm": 11, "median_speed_km_per_s": 2.6, "median_lifetime_ps": 4.3, "percent_of_heat_capacity_that_carries_half_the_heat": 1.0}, "frequency_below_which_heat_is_carried_cm-1": {"50%": 59, "90%": 185}, "percent_of_heat_by_frequency_cm-1": {"0 to 50": 33, "50 to 100": 39, "100 to 150": 13, "150 to 200": 7, "200 to 250": 3, "250 to 300": 2, "over 300": 3}, "percent_of_heat_by_branch": {"1": 22, "2": 23, "3": 19, "4": 5, "5": 2, "6": 3, "7 to 72": 25}, "modes_that_carry_the_most_heat": [{"branch": 3, "at": "q = (0, 1/5, 0)", "equivalent_wavevectors": 2, "frequency_cm-1": 51, "speed_km_per_s": 6.2, "lifetime_ps": 11, "percent_of_heat": 4.4}, {"branch": 2, "at": "q = (0, 1/5, 0)", "equivalent_wavevectors": 2, "frequency_cm-1": 27, "speed_km_per_s": 3.2, "lifetime_ps": 32, "percent_of_heat": 3.5}, {"branch": 3, "at": "q = (1/9, 0, 0)", "equivalent_wavevectors": 2, "frequency_cm-1": 41, "speed_km_per_s": 4.3, "lifetime_ps": 15, "percent_of_heat": 3.3}, {"branch": 1, "at": "q = (1/9, 0, −1/5)", "equivalent_wavevectors": 2, "frequency_cm-1": 27, "speed_km_per_s": 2.8, "lifetime_ps": 26, "percent_of_heat": 2.5}, {"branch": 2, "at": "q = (1/9, 0, 0)", "equivalent_wavevectors": 2, "frequency_cm-1": 31, "speed_km_per_s": 3.3, "lifetime_ps": 18, "percent_of_heat": 2.3}, {"branch": 3, "at": "q = (1/9, 0, −1/5)", "equivalent_wavevectors": 2, "frequency_cm-1": 55, "speed_km_per_s": 5.7, "lifetime_ps": 5.8, "percent_of_heat": 2.2}, {"branch": 3, "at": "q = (0, 0, 1/5)", "equivalent_wavevectors": 2, "frequency_cm-1": 51, "speed_km_per_s": 5.1, "lifetime_ps": 6.8, "percent_of_heat": 2.1}, {"branch": 2, "at": "q = (1/9, 0, −1/5)", "equivalent_wavevectors": 2, "frequency_cm-1": 30, "speed_km_per_s": 3.3, "lifetime_ps": 16, "percent_of_heat": 2.1}], "heat_capacity_weighted_anharmonic_linewidth_percent_of_frequency": 2.7, "cubic_forces_at_classical_thermal_displacements_percent_of_harmonic": 13, "four_phonon_percent_of_heat_carrying_phonons_scattering": 15, "tunnelling_percent_of_conductivity": 16}, "ground_state": {"method": "r²SCAN", "program": "dft", "energy_above_hull_meV_per_atom": 0, "magnetic_order": "antiferromagnetic"}, "notes_on_the_results": {"notes": ["The direction of the lowest principal value lies 15° from the normal to b and c.", "The conductivity would be 17% higher without four-phonon scattering, and 1% higher in the relaxation-time approximation.", "Our own correction for the longest sound waves, which phono3py's mesh samples poorly, gives 14% of the conductivity.", "The grains' walls are taken to scatter every phonon. The conductivity in grains includes 0.41 W/(m K) of tunnelling, which was calculated again with the walls' scattering added to the modes' widths. The values by axis within one grain include tunnelling.", "Tunnelling isn't calculated again for the mean values without four-phonon scattering and with one isotope of each element, but is held at 0.41 W/(m K).", "By the fitted force constants, the lowest optical mode at Γ is 73 cm⁻¹, moving the atoms mostly along a, with 54% of its kinetic energy on Cu and 34% on O (14% on O3 and 13% on O4); and the lowest mode of the waves that double the cell, at q = (0, 1/2, 0), is 56 cm⁻¹, with 39% of its kinetic energy on O (12% on O3 and 11% on O4), 31% on Cu, 16% on S and 14% on Zn. A mode can be low because its atoms are heavy, so these shares needn't show which atom is held most loosely.", "A separate calculation of its harmonic spectrum, by frozen waves, found no imaginary mode at its own wavevectors.", "The remaining notes are on the crystal's structure and ground state.", "Without a U, the gap in r²SCAN of a compound with moments on an open d shell can be several times too narrow."]}, "run_times": {"this_property": ["Drawing of randomly displaced supercells: 3 s on 4 vCPUs (AMD EPYC).", "r²SCAN single point, 74 runs (spin-polarised): from 12 s (72 atoms, 2×2×2 k-mesh) to 67 s (120 atoms, 12 k-points) on 16 vCPUs (AMD EPYC), summing to 40 min.", "PBEsol+U single point, 4 runs (24 atoms, spin-polarised): from 15 s (24 k-points, light settings) to 23 s (36 k-points) on 4 vCPUs (AMD EPYC), summing to 75 s.", "PBEsol+U single point (24 atoms, 144 k-points, spin-polarised): 18 s on 16 vCPUs (AMD EPYC).", "PBEsol+U search for the lowest filling of the orbitals, 2 runs (24 atoms, 12 k-points, spin-polarised, light settings): 12 to 19 s each on 4 vCPUs (AMD EPYC).", "PBEsol+U relaxation (24 atoms, 36 k-points, spin-polarised, 8 steps): 21 s on 16 vCPUs (AMD EPYC).", "PBEsol+U single point with band energies, 3 runs (24 atoms, 144 k-points, spin-polarised): from 26 s (bands at 17 k-points) to 37 s (bands at 102 k-points) on 16 vCPUs (AMD EPYC), summing to 92 s.", "PBEsol+U DFPT permittivity and Born charges with their ground state (24 atoms, 60 k-points, further k-points of its own for the field's response, spin-polarised): 71 s on 16 vCPUs (AMD EPYC).", "phono3py and FourPhonon, phonon Boltzmann transport with three-phonon scattering and randomly sampled four-phonon processes, after a fit of force constants to given forces (24 atoms, 225 three-phonon q-points): 6.0 min on 16 vCPUs (AMD EPYC).", "Together these used 13 vCPU-hours."]}}